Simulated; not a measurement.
{"formula": "Sr2GaSbAs", "space_group": "P2_1/m", "property": "electric field gradients and quadrupole couplings", "method": {"name": "r²SCAN+rVV10", "program": "dft", "known_error": "In our tests on 74 crystals, 83 quadrupole couplings of various elements lay typically 10% from the measured ones, and within 25% four times in five, though small ones can be far off."}, "notes": ["The gradients are for atoms at rest. Vzz is the tensor's principal value of largest size. A coupling is the size of eQVzz/h, for the isotope's tabulated quadrupole moment Q (Stone, IAEA, INDC(NDS)-0833, 2021). A site's number counts its element's sites in the structure's order.", "Spin–orbit coupling is left out, which can move the gradients at and beside Sb. In our tests it moved some heavy elements' by next to nothing, and Bi's in Bi₂Se₃ by over half."], "caution": "Some of these results are doubtful; see the notes after them.", "values": {"sites": {"Sr1": {"Vzz_1e21_V_per_m2": 7.66, "asymmetry": 0.02, "isotope": "87Sr", "quadrupole_coupling_size_MHz": 56.5, "highest_NQR_line_MHz": 9.41}, "Sr2": {"Vzz_1e21_V_per_m2": -2.68, "asymmetry": 0.91, "isotope": "87Sr", "quadrupole_coupling_size_MHz": 19.8, "highest_NQR_line_MHz": 3.07}, "Ga": {"Vzz_1e21_V_per_m2": -4.71, "asymmetry": 0.12, "isotope": "69Ga", "quadrupole_coupling_size_MHz": 19.5, "highest_NQR_line_MHz": 9.76}, "Sb": {"Vzz_1e21_V_per_m2": -15.5, "asymmetry": 0.96, "isotope": "121Sb", "quadrupole_coupling_size_MHz": 203, "highest_NQR_line_MHz": 54.2}, "As": {"Vzz_1e21_V_per_m2": 15.5, "asymmetry": 0.59, "Vzz_axis": "along a (towards a neighbouring Ga)", "isotope": "75As", "quadrupole_coupling_size_MHz": 116, "highest_NQR_line_MHz": 61.4}}}, "structure": {"cell": {"a": 7.442, "b": 4.428, "c": 9.806, "beta": 107.13}, "sites": [["Sr", "2e", 0.2118, 0.25, 0.4032], ["Sr", "2e", 0.2407, 0.25, 0.9842], ["Ga", "2e", 0.5047, 0.25, 0.7721], ["Sb", "2e", 0.7061, 0.25, 0.3098], ["As", "2e", 0.8353, 0.25, 0.814]], "relaxed_in": "r²SCAN+rVV10", "starting_structure": "a calculated one from the Alexandria database"}, "ground_state": {"method": "r²SCAN+rVV10", "program": "dft", "energy_above_hull_meV_per_atom": 120, "magnetic_order": "none"}, "notes_on_the_results": {"notes": ["By Löwdin's projections, As's p orbital along the axis of Vzz holds 1.13 electrons, and the two across it 1.39 each on average. These counts move charge from anions to cations, so they compare only between sites with like neighbours, and to about 0.03 electron. In our tests such counts followed large changes of a gradient, but not always those of about 10%.", "At Sr1, Sr2, Ga and Sb, a coarser mesh of k-points may change the gradient by up to a quarter, or by 0.04 × 10²¹ V/m² where it is small.", "Where the asymmetry is near 1, Vzz's sign and axis say little."]}, "run_times": {"this_property": ["r²SCAN+rVV10 single point with electric field gradients, 2 runs (10 atoms): 29 s (630 k-points) and 52 s (1,260 k-points) on 16 vCPUs.", "r²SCAN+rVV10 single point (10 atoms, 280 k-points): 21 s on 16 vCPUs (AMD EPYC).", "Together these used 27 vCPU-minutes."]}}